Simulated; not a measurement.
{"formula": "Na4Mg3H10", "space_group": "I4/mmm", "property": "phonon spectrum", "method": {"name": "harmonic phonons by finite displacements in r²SCAN", "program": "Our DFT code for the forces and phonopy 4.13 for the interpolation, with our own scripts for the force constants and sums", "known_error": "In our tests of r²SCAN, 11 of 136 crystals with a measured structure had an imaginary mode, and in 7 crystals whose lowest mode was at 20i to 73i cm⁻¹, VASP's lay within 9 cm⁻¹ of it."}, "notes": ["The force constants are from frozen waves at 4 distinct wavevectors, on a superlattice that is at least 7 Å across.", "The LO–TO splitting is from Born charges and ε∞ found by perturbation theory in our DFT code with r²SCAN.", "The optical frequencies at Γ are without the shift of the longitudinal modes.", "The zone's boundary is listed only where a wave doubles the cell.", "The dispersion's lines are in the reciprocal axes of the conventional cell, and run from Γ up to the wave that doubles the primitive cell. A point with * is interpolated, which is least sure for the lowest branches, and can make a real mode imaginary. At ζ = 0 the longitudinal modes have their shift for that direction. On a superlattice under 10 Å across, a low mode with * can be off by half or more, as one was in our test of HfVGe.", "A negative frequency is an imaginary one.", "Wavevectors q are in the reciprocal axes of the conventional cell.", "The remaining notes are on the crystal's structure and ground state.", "The gap in r²SCAN is typically 20 to 30% too narrow, by our tests."], "caution": "Some of these results are doubtful; see the notes after them.", "structure": {"cell": {"a": 3.81, "c": 27.282}, "sites": [["Na", "4e", 0, 0, 0.2951], ["Na", "4e", 0, 0, 0.4303], ["Mg", "2a", 0, 0, 0], ["Mg", "4e", 0, 0, 0.1413], ["H", "4c", 0, 0.5, 0], ["H", "4e", 0, 0, 0.0704], ["H", "4e", 0, 0, 0.2129], ["H", "8g", 0, 0.5, 0.1402]], "relaxed_in": "r²SCAN", "starting_structure": "a calculated one from the Alexandria database"}, "values": {"has_imaginary_modes": true, "most_imaginary_frequency_cm-1": -414, "most_imaginary_at": "q = (1/2, 1/2, 0)", "highest_frequency_cm-1": 1641, "optical_frequencies_at_gamma_cm-1": [79, 79, 80, 80, 94, 94, 122, 122, 142, 142, 151, 151, 159, 159, 162, 193, 206, 245, 456, 456, 555, 555, 567, 567, 568, 568, 574, 574, 576, 576, 576, 585, 585, 598, 610, 613, 859, 867, 1200, 1246, 1464, 1464, 1465, 1465, 1467, 1467, 1469, 1513], "highest_longitudinal_frequency_at_gamma_cm-1": 1559, "frequencies_at_zone_boundary_cm-1": {"q = (1/2, 1/2, 0)": [-414, -390, -389, -358, -317, -177, 82, 87, 93, 97, 101, 102, 105, 107, 110, 114, 153, 154, 208, 234, 255, 269, 292, 308, 309, 310, 356, 369, 451, 506, 663, 716, 730, 775, 811, 827, 847, 852, 859, 868, 869, 1118, 1119, 1309, 1317, 1325, 1327, 1367, 1616, 1624, 1641], "q = (1/2, 0, 1/2)": [-322, 55, 91, 94, 96, 97, 97, 97, 103, 112, 132, 141, 168, 178, 183, 196, 211, 216, 234, 268, 280, 280, 309, 441, 512, 512, 574, 579, 581, 588, 593, 594, 608, 658, 689, 707, 721, 811, 811, 865, 868, 1138, 1139, 1307, 1367, 1460, 1460, 1463, 1557, 1569, 1590], "q = (0, 0, 1)": [48, 48, 54, 54, 76, 85, 89, 89, 93, 93, 130, 130, 133, 133, 168, 168, 168, 182, 197, 221, 238, 456, 456, 555, 555, 566, 566, 568, 568, 572, 572, 576, 580, 580, 583, 583, 611, 612, 856, 866, 867, 1246, 1272, 1464, 1464, 1465, 1465, 1467, 1467, 1513, 1518]}, "dispersion_cm-1": {"(ζ, 0, 0)": {"ζ = 0": [0, 0, 0, 79, 79, 80, 80, 94, 94, 122, 142, 142, 151, 151, 157, 159, 162, 189, 193, 206, 245, 456, 485, 555, 559, 567, 567, 568, 574, 574, 575, 576, 576, 585, 585, 598, 610, 613, 856, 859, 867, 1200, 1246, 1464, 1464, 1465, 1465, 1467, 1469, 1513, 1559], "ζ = 1/2*": [-322, 57, 91, 94, 95, 97, 97, 97, 100, 116, 132, 147, 151, 178, 196, 199, 203, 216, 235, 268, 280, 280, 309, 440, 512, 512, 574, 581, 588, 592, 592, 593, 594, 667, 681, 710, 720, 811, 811, 865, 868, 1138, 1139, 1307, 1367, 1460, 1460, 1463, 1557, 1569, 1590], "ζ = 1": [48, 48, 54, 54, 76, 85, 89, 89, 93, 93, 130, 130, 133, 133, 168, 168, 168, 182, 197, 221, 238, 456, 456, 555, 555, 566, 566, 568, 568, 572, 572, 576, 580, 580, 583, 583, 611, 612, 856, 866, 867, 1246, 1272, 1464, 1464, 1465, 1465, 1467, 1467, 1513, 1518]}, "(ζ, ζ, 0)": {"ζ = 0": [0, 0, 0, 79, 79, 80, 80, 94, 94, 122, 142, 142, 151, 151, 157, 159, 162, 189, 193, 206, 245, 456, 485, 555, 559, 567, 567, 568, 574, 574, 575, 576, 576, 585, 585, 598, 610, 613, 856, 859, 867, 1200, 1246, 1464, 1464, 1465, 1465, 1467, 1469, 1513, 1559], "ζ = 1/4*": [85, 87, 93, 94, 95, 96, 106, 109, 115, 124, 131, 156, 162, 186, 187, 189, 193, 196, 245, 245, 249, 264, 302, 354, 376, 389, 390, 414, 484, 515, 585, 653, 667, 693, 732, 766, 783, 786, 855, 876, 877, 1129, 1172, 1341, 1380, 1400, 1403, 1404, 1595, 1598, 1616], "ζ = 1/2": [-414, -390, -389, -358, -317, -177, 82, 87, 93, 97, 101, 102, 105, 107, 110, 114, 153, 154, 208, 234, 255, 269, 292, 308, 309, 310, 356, 369, 451, 506, 663, 716, 730, 775, 811, 827, 847, 852, 859, 868, 869, 1118, 1119, 1309, 1317, 1325, 1327, 1367, 1616, 1624, 1641]}, "(0, 0, ζ)": {"ζ = 0": [0, 0, 0, 79, 79, 80, 80, 94, 94, 122, 122, 142, 145, 151, 151, 159, 159, 193, 193, 206, 246, 456, 456, 555, 555, 567, 567, 568, 568, 574, 574, 576, 576, 576, 585, 585, 610, 613, 856, 866, 867, 1246, 1272, 1464, 1464, 1465, 1465, 1467, 1467, 1513, 1518], "ζ = 1/2*": [27, 27, 41, 68, 68, 86, 86, 93, 93, 116, 125, 125, 143, 143, 161, 164, 164, 186, 197, 213, 243, 456, 456, 555, 555, 566, 566, 568, 568, 572, 572, 576, 578, 578, 584, 584, 610, 612, 856, 866, 867, 1246, 1272, 1464, 1464, 1465, 1465, 1467, 1467, 1513, 1518], "ζ = 1": [48, 48, 54, 54, 76, 85, 89, 89, 93, 93, 130, 130, 133, 133, 168, 168, 168, 182, 197, 221, 238, 456, 456, 555, 555, 566, 566, 568, 568, 572, 572, 576, 580, 580, 583, 583, 611, 612, 856, 866, 867, 1246, 1272, 1464, 1464, 1465, 1465, 1467, 1467, 1513, 1518]}}, "density_of_states": {"bin_width_cm-1": 100, "percent_of_modes": [12, 18, 11, 4, 6, 7, 6, 5, 8, 0, 0, 3, 0, 5, 4, 4, 2], "percent_imaginary": 3.1}, "mean_frequency_cm-1": null, "zero_point_energy_meV_per_atom": null, "vibrational_entropy_J_per_K_mol_atoms": null, "isochoric_heat_capacity_J_per_K_mol_atoms": null}, "ground_state": {"method": "r²SCAN", "program": "our DFT code", "energy_above_hull_meV_per_atom": 17, "magnetic_order": "none"}, "notes_on_the_results": {"notes": ["There are imaginary modes at 2 of the 4 wavevectors that were calculated. The lowest calculated mode is 414i cm⁻¹ at q = (1/2, 1/2, 0). It has 100% of its kinetic energy on H, and moves the atoms mostly perpendicular to c. H moves furthest. So the crystal would distort at 0 K, unless zero-point motion prevents it. Heat can make such a structure stable, which harmonic phonons can't show.", "The sums over the modes don't count as values, since they need every mode to be real. With every imaginary mode, which is 3.1% of all, taken as a real one of the same size, the sums over the zone give a mean frequency of 573 cm⁻¹, a zero-point energy of 106.5 meV per atom, and at 298 K an entropy of 17.6 and a heat capacity of 15.2 J/(K·mol of atoms). The lowest gap in the spectrum runs from 878 to 1117 cm⁻¹."]}, "run_times": {"this_property": ["Our DFT code, r²SCAN single point, 17 runs (17 atoms, 72 k-points): 10 to 20 s each on 4 vCPUs, summing to 3.8 min.", "Our DFT code, r²SCAN single point, 35 runs (34 atoms, 36 k-points): 6 to 12 s each on 16 vCPUs (AMD EPYC), summing to 5.0 min.", "Our DFT code, r²SCAN DFPT permittivity and Born charges with their ground state (17 atoms, 49 k-points, further k-points of its own for the field's response): 8 s on 16 vCPUs (AMD EPYC).", "phonopy, phonon spectrum and thermal properties from given force constants (17 atoms): 5 s on 4 vCPUs (AMD EPYC).", "phonopy, phonon density of states from given force constants (17 atoms): 3 s on 4 vCPUs (AMD EPYC).", "phonopy, phonon dispersion from given force constants (17 atoms): 1 s on 4 vCPUs (AMD EPYC).", "Together these used 98 vCPU-minutes."]}}